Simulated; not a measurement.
{"series": "Reductive elimination of H–Br from MH2Br, in the gas", "what_changes": "the central atom, M", "about": "These values are gathered from the members' own records, and the series may have further members that aren't given here. A pair of members is compared in the methods that have both. The methods disagree on it if two put it in opposite orders, each by more than any stated margin, and it's otherwise too close to tell if one is within that margin. Signs are counted likewise. A percentage is null where the mean size is within the margin. Agreement between methods doesn't show that they're right.", "quantities": [{"quantity": "the reaction's enthalpy at 298 K, in kJ/mol", "methods_and_checks": ["Single points, in Gaussian bases, on PBE0-D3(BJ) structures, with shared vibrational and spin–orbit terms. CCSD(T) is in a triple-zeta basis, with MP2's correction to quadruple zeta. A member may never have been made. The check that follows covers only the members that are marked as within it. On 16 measured enthalpies of reductive elimination (of H2, CH4, SiH4 or a halogen, mostly from groups 13 and 14), ωB97M-V is off by a mean of 11 kJ/mol (3.7%), and passes the marks that were set beforehand."], "members": [{"member": "BH2Br", "note": "The DFT code warned of BH in r²SCAN-D4 (unstable start), so that method's value is less sure. Its own record has more doubts.", "ωB97M-V": 428.5, "PBE0-D3(BJ)": 451.6, "r²SCAN-D4": 452.5, "ωB97M(2)": 435.2, "CCSD(T)": 413.2}, {"member": "AlH2Br", "ωB97M-V": 269.1, "PBE0-D3(BJ)": 278.0, "r²SCAN-D4": 296.1, "ωB97M(2)": 272.8, "CCSD(T)": 270.7}, {"member": "GaH2Br", "ωB97M-V": 186.4, "PBE0-D3(BJ)": 197.4, "r²SCAN-D4": 210.0, "ωB97M(2)": 195.4, "CCSD(T)": 185.7}, {"member": "InH2Br", "ωB97M-V": 145.5, "PBE0-D3(BJ)": 146.0, "r²SCAN-D4": 154.7, "ωB97M(2)": 144.6, "CCSD(T)": 130.6}, {"member": "PH2Br", "ωB97M-V": 236.7, "PBE0-D3(BJ)": 230.2, "r²SCAN-D4": 223.7, "ωB97M(2)": 230.0, "CCSD(T)": 218.6}, {"member": "AsH2Br", "note": "In ωB97M-V, the saddle is a mixture of spins (⟨S²⟩ is 0.69, against 0.00 for a pure singlet), and its energy isn't corrected for that.", "ωB97M-V": 180.1, "PBE0-D3(BJ)": 188.6, "r²SCAN-D4": 185.0, "ωB97M(2)": 186.4, "CCSD(T)": 175.2}, {"member": "SbH2Br", "note": "In ωB97M-V, the saddle is a mixture of spins (⟨S²⟩ is 0.70, against 0.00 for a pure singlet), and its energy isn't corrected for that.", "ωB97M-V": 159.9, "PBE0-D3(BJ)": 166.5, "r²SCAN-D4": 161.6, "ωB97M(2)": 164.6, "CCSD(T)": 154.7}, {"member": "BiH2Br", "note": "BiH has a degenerate ground state, whose spin–orbit lowering (about 30 kJ/mol to first order) is treated only roughly, and may be missed in part or wholly. Every method shares that error. Its own record has more doubts.", "ωB97M-V": 89.5, "PBE0-D3(BJ)": 98.4, "r²SCAN-D4": 93.2, "ωB97M(2)": 92.3, "CCSD(T)": 86.4}], "agreement": {"margin": 4.0, "all methods": {"on_each_member's_sign": {"agree": 8, "disagree": 0}, "on_each_pair's_order": {"agree": 28, "disagree": 0}}, "PBE0-D3(BJ) against ωB97M-V": {"on_each_member's_sign": {"agree": 8, "disagree": 0}, "on_each_pair's_order": {"agree": 28, "disagree": 0}, "mean_difference": 7.62, "mean_absolute_difference_as_percent_of_the_mean_size": 4.4, "mean_absolute_difference_in_changes_between_members_as_percent_of_their_mean_size": 8.3}, "r²SCAN-D4 against ωB97M-V": {"on_each_member's_sign": {"agree": 8, "disagree": 0}, "on_each_pair's_order": {"agree": 28, "disagree": 0}, "mean_difference": 10.1, "mean_absolute_difference_as_percent_of_the_mean_size": 6.3, "mean_absolute_difference_in_changes_between_members_as_percent_of_their_mean_size": 14.1}, "ωB97M(2) against ωB97M-V": {"on_each_member's_sign": {"agree": 8, "disagree": 0}, "on_each_pair's_order": {"agree": 28, "disagree": 0}, "mean_difference": 3.2, "mean_absolute_difference_as_percent_of_the_mean_size": 2.4, "mean_absolute_difference_in_changes_between_members_as_percent_of_their_mean_size": 4.9}, "CCSD(T) against ωB97M-V": {"on_each_member's_sign": {"agree": 8, "disagree": 0}, "on_each_pair's_order": {"agree": 28, "disagree": 0}, "mean_difference": -7.58, "mean_absolute_difference_as_percent_of_the_mean_size": 3.8, "mean_absolute_difference_in_changes_between_members_as_percent_of_their_mean_size": 7.6}}}, {"quantity": "the saddle point's enthalpy over the separate reactants at 298 K, in kJ/mol", "methods_and_checks": ["Single points, in Gaussian bases, on PBE0-D3(BJ) structures, with shared vibrational and spin–orbit terms. CCSD(T) is in a triple-zeta basis, with MP2's correction to quadruple zeta. A member may never have been made. The check that follows covers only the members that are marked as within it. A check on 9 measured activation energies (of β-hydride elimination from alkyls of B, Al and Ga, and of the decay of SiH4, Si2H6 and GeH4) missed its marks, as only 5 gave a saddle in PBE0. With ωB97M-V added for such saddles, 9 of the same cases give one, and ωB97M-V is off by a mean of 10 kJ/mol (6.3%), and most on Si2H6, whose saddle lies under its products. Its changes between like molecules are 83% off, and too few are clear for a verdict."], "members": [{"member": "BH2Br", "note": "In enthalpy the saddle lies below the separate products, so parting those takes more than this barrier. The DFT code warned of BH in r²SCAN-D4 (unstable start), so that method's value is less sure. Its own record has more doubts.", "ωB97M-V": 418.3, "PBE0-D3(BJ)": 430.5, "r²SCAN-D4": 431.1, "ωB97M(2)": 426.8, "CCSD(T)": 408.0}, {"member": "AlH2Br", "ωB97M-V": 282.7, "PBE0-D3(BJ)": 261.9, "r²SCAN-D4": 263.6, "ωB97M(2)": 289.1, "CCSD(T)": 281.7}, {"member": "GaH2Br", "ωB97M-V": 215.7, "PBE0-D3(BJ)": 196.7, "r²SCAN-D4": 192.0, "ωB97M(2)": 222.7, "CCSD(T)": 210.1}, {"member": "InH2Br", "ωB97M-V": 188.5, "PBE0-D3(BJ)": 163.3, "r²SCAN-D4": 156.2, "ωB97M(2)": 189.0, "CCSD(T)": 174.2}, {"member": "PH2Br", "note": "PBE0-D3(BJ) gave no saddle here that could be followed down to both sides, so for this barrier the structures and vibrations of the saddle and the reactants are ωB97M-V's. The saddle is a singlet, and leads to products of that spin or to their complex. Reaching the triplet product needs a change of spin, and a saddle in that spin may lie lower.", "ωB97M-V": 289.8, "PBE0-D3(BJ)": 289.9, "r²SCAN-D4": 287.2, "ωB97M(2)": 294.0, "CCSD(T)": 288.6}, {"member": "AsH2Br", "note": "PBE0-D3(BJ) gave no saddle here that could be followed down to both sides, so for this barrier the structures and vibrations of the saddle and the reactants are ωB97M-V's. The saddle is a singlet, and leads to products of that spin or to their complex. Reaching the triplet product needs a change of spin, and a saddle in that spin may lie lower. In ωB97M-V, the saddle is a mixture of spins (⟨S²⟩ is 0.69, against 0.00 for a pure singlet), and its energy isn't corrected for that.", "ωB97M-V": 227.7, "PBE0-D3(BJ)": 219.7, "r²SCAN-D4": 211.9, "ωB97M(2)": 238.8, "CCSD(T)": 237.2}, {"member": "SbH2Br", "note": "The saddle is a singlet, and leads to products of that spin or to their complex. Reaching the triplet product needs a change of spin, and a saddle in that spin may lie lower. In ωB97M-V, the saddle is a mixture of spins (⟨S²⟩ is 0.70, against 0.00 for a pure singlet), and its energy isn't corrected for that.", "ωB97M-V": 205.1, "PBE0-D3(BJ)": 196.3, "r²SCAN-D4": 189.4, "ωB97M(2)": 215.3, "CCSD(T)": 213.1}, {"member": "BiH2Br", "note": "PBE0-D3(BJ) gave no saddle here that could be followed down to both sides, so for this barrier the structures and vibrations of the saddle and the reactants are ωB97M-V's. The saddle is a singlet, and leads to products of that spin or to their complex. Reaching the triplet product needs a change of spin, and a saddle in that spin may lie lower. BiH has a degenerate ground state, whose spin–orbit lowering (about 30 kJ/mol to first order) is treated only roughly, and may be missed in part or wholly. Every method shares that error. In ωB97M-V, the saddle is a mixture of spins (⟨S²⟩ is 0.22, against 0.00 for a pure singlet), and its energy isn't corrected for that.", "ωB97M-V": 133.0, "PBE0-D3(BJ)": 129.2, "r²SCAN-D4": 126.6, "ωB97M(2)": 138.1, "CCSD(T)": 134.3}], "agreement": {"margin": 4.0, "all methods": {"on_each_member's_sign": {"agree": 8, "disagree": 0}, "on_each_pair's_order": {"agree": 27, "disagree": 0, "too_close_to_tell": 1}}, "PBE0-D3(BJ) against ωB97M-V": {"on_each_member's_sign": {"agree": 8, "disagree": 0}, "on_each_pair's_order": {"agree": 27, "disagree": 0, "too_close_to_tell": 1}, "mean_difference": -9.16, "mean_absolute_difference_as_percent_of_the_mean_size": 5.0, "mean_absolute_difference_in_changes_between_members_as_percent_of_their_mean_size": 15.0}, "r²SCAN-D4 against ωB97M-V": {"on_each_member's_sign": {"agree": 8, "disagree": 0}, "on_each_pair's_order": {"agree": 27, "disagree": 0, "too_close_to_tell": 1}, "mean_difference": -12.8, "mean_absolute_difference_as_percent_of_the_mean_size": 6.5, "mean_absolute_difference_in_changes_between_members_as_percent_of_their_mean_size": 16.7}, "ωB97M(2) against ωB97M-V": {"on_each_member's_sign": {"agree": 8, "disagree": 0}, "on_each_pair's_order": {"agree": 28, "disagree": 0}, "mean_difference": 6.63, "mean_absolute_difference_as_percent_of_the_mean_size": 2.7, "mean_absolute_difference_in_changes_between_members_as_percent_of_their_mean_size": 4.2}, "CCSD(T) against ωB97M-V": {"on_each_member's_sign": {"agree": 8, "disagree": 0}, "on_each_pair's_order": {"agree": 27, "disagree": 0, "too_close_to_tell": 1}, "mean_difference": -1.7, "mean_absolute_difference_as_percent_of_the_mean_size": 2.6, "mean_absolute_difference_in_changes_between_members_as_percent_of_their_mean_size": 10.2}}}]}